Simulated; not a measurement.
{"series": "Wet etching by water, with 4 further water molecules: Si(OH)₃ bound to N", "what_changes": "the group that leaves", "about": "These values are gathered from the members' own records, and the series may have further members that aren't given here. A pair of members is compared in the methods that have both. The methods disagree on it if two put it in opposite orders, each by more than any stated margin, and it's otherwise too close to tell if one is within that margin. Signs are counted likewise. A percentage is null where the mean size is within the margin. Agreement between methods doesn't show that they're right.", "quantities": [{"quantity": "the free-energy barrier at 25 °C, in kJ/mol, as the largest rise from the separate reactants, their complex or an intermediate", "methods_and_checks": ["Each cluster is a free molecule, whose name gives the bond that breaks after a dash, or as atoms 1 and 2 of its SMILES, and one step's rate isn't a film's etch rate. The functionals' values are def2-TZVPD single points by PySCF 2.15.1, in SMD water unless another continuum is named, on B3LYP-D4's structures, which a learned potential proposed, and with B3LYP-D4's vibrations. Any CCSD(T) is Psi4 1.11's DLPNO, with MP2's correction to the basis limit and ωB97M-V's solvation. The separate reactants are the cluster alone, and the etchant with its waters, each at 1 mol/L but for water, which is pure. Every method's barrier is along the path whose top is the lowest found by ωB97M-V, though it may start from a minimum beside that path, and every method's highest free energy is on that same path, which needn't be the lowest by the other methods. These calculations missed their check against measurements. ωB97M-V's barriers are 13 kJ/mol (17%) off on average for molecules in water, and order 49 of 53 clearly different pairs rightly, but its differences are about as far off as the measured ones are large. Against films' etch rates it's 27 kJ/mol (30%) off for Si, Ge and their compounds, and 44 (54%) too low for metals' oxides. It orders only 24 of 35 clear pairs of films rightly, and wrongly makes nitride faster than silica in dilute HF, and Ge slower than Si in H₂O₂."], "members": [{"member": "Si(OH)₃–NH₂", "note": "Associative.", "ωB97M-V": 55.7, "PBE0-D3(BJ)": 47.7, "r²SCAN-D4": 34.7, "LC-ωPBE-D3(BJ)": 54.1, "CCSD(T)": 64.7, "ωB97M-V in C-PCM": 57.6}, {"member": "Si(OH)₃–NHSiH₃", "note": "Associative.", "ωB97M-V": 87.9, "PBE0-D3(BJ)": 79.9, "r²SCAN-D4": 68.4, "LC-ωPBE-D3(BJ)": 84.2, "ωB97M-V in C-PCM": 89.9}], "agreement": {"margin": 4.0, "all methods": {"on_each_member's_sign": {"agree": 2, "disagree": 0}, "on_each_pair's_order": {"agree": 1, "disagree": 0}}, "PBE0-D3(BJ) against ωB97M-V": {"on_each_member's_sign": {"agree": 2, "disagree": 0}, "on_each_pair's_order": {"agree": 1, "disagree": 0}, "mean_difference": -8.0, "mean_absolute_difference_as_percent_of_the_mean_size": 11.1, "mean_absolute_difference_in_changes_between_members_as_percent_of_their_mean_size": 0.0}, "r²SCAN-D4 against ωB97M-V": {"on_each_member's_sign": {"agree": 2, "disagree": 0}, "on_each_pair's_order": {"agree": 1, "disagree": 0}, "mean_difference": -20.2, "mean_absolute_difference_as_percent_of_the_mean_size": 28.2, "mean_absolute_difference_in_changes_between_members_as_percent_of_their_mean_size": 4.7}, "LC-ωPBE-D3(BJ) against ωB97M-V": {"on_each_member's_sign": {"agree": 2, "disagree": 0}, "on_each_pair's_order": {"agree": 1, "disagree": 0}, "mean_difference": -2.65, "mean_absolute_difference_as_percent_of_the_mean_size": 3.7, "mean_absolute_difference_in_changes_between_members_as_percent_of_their_mean_size": 6.5}, "ωB97M-V in C-PCM against ωB97M-V": {"on_each_member's_sign": {"agree": 2, "disagree": 0}, "on_each_pair's_order": {"agree": 1, "disagree": 0}, "mean_difference": 1.95, "mean_absolute_difference_as_percent_of_the_mean_size": 2.7, "mean_absolute_difference_in_changes_between_members_as_percent_of_their_mean_size": 0.3}}}, {"quantity": "the path's highest free energy above the separate reactants at 25 °C, in kJ/mol", "methods_and_checks": ["Each cluster is a free molecule, whose name gives the bond that breaks after a dash, or as atoms 1 and 2 of its SMILES, and one step's rate isn't a film's etch rate. The functionals' values are def2-TZVPD single points by PySCF 2.15.1, in SMD water unless another continuum is named, on B3LYP-D4's structures, which a learned potential proposed, and with B3LYP-D4's vibrations. Any CCSD(T) is Psi4 1.11's DLPNO, with MP2's correction to the basis limit and ωB97M-V's solvation. The separate reactants are the cluster alone, and the etchant with its waters, each at 1 mol/L but for water, which is pure. Every method's barrier is along the path whose top is the lowest found by ωB97M-V, though it may start from a minimum beside that path, and every method's highest free energy is on that same path, which needn't be the lowest by the other methods. These calculations missed their check against measurements. ωB97M-V's barriers are 13 kJ/mol (17%) off on average for molecules in water, and order 49 of 53 clearly different pairs rightly, but its differences are about as far off as the measured ones are large. Against films' etch rates it's 27 kJ/mol (30%) off for Si, Ge and their compounds, and 44 (54%) too low for metals' oxides. It orders only 24 of 35 clear pairs of films rightly, and wrongly makes nitride faster than silica in dilute HF, and Ge slower than Si in H₂O₂."], "members": [{"member": "Si(OH)₃–NH₂", "ωB97M-V": 55.7, "PBE0-D3(BJ)": 47.7, "r²SCAN-D4": 34.7, "LC-ωPBE-D3(BJ)": 54.1, "CCSD(T)": 64.7, "ωB97M-V in C-PCM": 57.6}, {"member": "Si(OH)₃–NHSiH₃", "ωB97M-V": 87.9, "PBE0-D3(BJ)": 79.9, "r²SCAN-D4": 68.4, "LC-ωPBE-D3(BJ)": 84.2, "ωB97M-V in C-PCM": 89.9}], "agreement": {"margin": 4.0, "all methods": {"on_each_member's_sign": {"agree": 2, "disagree": 0}, "on_each_pair's_order": {"agree": 1, "disagree": 0}}, "PBE0-D3(BJ) against ωB97M-V": {"on_each_member's_sign": {"agree": 2, "disagree": 0}, "on_each_pair's_order": {"agree": 1, "disagree": 0}, "mean_difference": -8.0, "mean_absolute_difference_as_percent_of_the_mean_size": 11.1, "mean_absolute_difference_in_changes_between_members_as_percent_of_their_mean_size": 0.0}, "r²SCAN-D4 against ωB97M-V": {"on_each_member's_sign": {"agree": 2, "disagree": 0}, "on_each_pair's_order": {"agree": 1, "disagree": 0}, "mean_difference": -20.2, "mean_absolute_difference_as_percent_of_the_mean_size": 28.2, "mean_absolute_difference_in_changes_between_members_as_percent_of_their_mean_size": 4.7}, "LC-ωPBE-D3(BJ) against ωB97M-V": {"on_each_member's_sign": {"agree": 2, "disagree": 0}, "on_each_pair's_order": {"agree": 1, "disagree": 0}, "mean_difference": -2.65, "mean_absolute_difference_as_percent_of_the_mean_size": 3.7, "mean_absolute_difference_in_changes_between_members_as_percent_of_their_mean_size": 6.5}, "ωB97M-V in C-PCM against ωB97M-V": {"on_each_member's_sign": {"agree": 2, "disagree": 0}, "on_each_pair's_order": {"agree": 1, "disagree": 0}, "mean_difference": 1.95, "mean_absolute_difference_as_percent_of_the_mean_size": 2.7, "mean_absolute_difference_in_changes_between_members_as_percent_of_their_mean_size": 0.3}}}, {"quantity": "the free energy of the whole reaction with the neutral reagent, between separate molecules with no explicit water at 25 °C, in kJ/mol", "methods_and_checks": ["Each cluster is a free molecule, whose name gives the bond that breaks after a dash, or as atoms 1 and 2 of its SMILES, and one step's rate isn't a film's etch rate. The functionals' values are def2-TZVPD single points by PySCF 2.15.1, in SMD water unless another continuum is named, on B3LYP-D4's structures, which a learned potential proposed, and with B3LYP-D4's vibrations. Any CCSD(T) is Psi4 1.11's DLPNO, with MP2's correction to the basis limit and ωB97M-V's solvation. The separate reactants are the cluster alone, and the etchant with its waters, each at 1 mol/L but for water, which is pure.", "Against eight measured equilibria, ωB97M-V's net reactions are 28 kJ/mol (109%) too favourable for the four in which HF replaces a borate's OH, and 6 (47%) off on average for the rest."], "members": [{"member": "Si(OH)₃–NH₂", "ωB97M-V": -44.4, "PBE0-D3(BJ)": -42.2, "r²SCAN-D4": -47.3, "LC-ωPBE-D3(BJ)": -41.1, "CCSD(T)": -44.9, "ωB97M-V in C-PCM": -50.0}, {"member": "Si(OH)₃–NHSiH₃", "ωB97M-V": -37.4, "PBE0-D3(BJ)": -35.2, "r²SCAN-D4": -40.4, "LC-ωPBE-D3(BJ)": -33.6, "CCSD(T)": -36.3, "ωB97M-V in C-PCM": -41.5}], "agreement": {"margin": 4.0, "all methods": {"on_each_member's_sign": {"agree": 2, "disagree": 0}, "on_each_pair's_order": {"agree": 1, "disagree": 0}}, "PBE0-D3(BJ) against ωB97M-V": {"on_each_member's_sign": {"agree": 2, "disagree": 0}, "on_each_pair's_order": {"agree": 1, "disagree": 0}, "mean_difference": 2.2, "mean_absolute_difference_as_percent_of_the_mean_size": 5.4, "mean_absolute_difference_in_changes_between_members_as_percent_of_their_mean_size": 0.0}, "r²SCAN-D4 against ωB97M-V": {"on_each_member's_sign": {"agree": 2, "disagree": 0}, "on_each_pair's_order": {"agree": 1, "disagree": 0}, "mean_difference": -2.95, "mean_absolute_difference_as_percent_of_the_mean_size": 7.2, "mean_absolute_difference_in_changes_between_members_as_percent_of_their_mean_size": 1.4}, "LC-ωPBE-D3(BJ) against ωB97M-V": {"on_each_member's_sign": {"agree": 2, "disagree": 0}, "on_each_pair's_order": {"agree": 1, "disagree": 0}, "mean_difference": 3.55, "mean_absolute_difference_as_percent_of_the_mean_size": 8.7, "mean_absolute_difference_in_changes_between_members_as_percent_of_their_mean_size": 7.1}, "CCSD(T) against ωB97M-V": {"on_each_member's_sign": {"agree": 2, "disagree": 0}, "on_each_pair's_order": {"agree": 1, "disagree": 0}, "mean_difference": 0.3, "mean_absolute_difference_as_percent_of_the_mean_size": 2.0, "mean_absolute_difference_in_changes_between_members_as_percent_of_their_mean_size": 22.9}, "ωB97M-V in C-PCM against ωB97M-V": {"on_each_member's_sign": {"agree": 2, "disagree": 0}, "on_each_pair's_order": {"agree": 1, "disagree": 0}, "mean_difference": -4.85, "mean_absolute_difference_as_percent_of_the_mean_size": 11.9, "mean_absolute_difference_in_changes_between_members_as_percent_of_their_mean_size": 21.4}}}]}